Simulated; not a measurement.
{"formula": "MgCdTe2", "space_group": "Pmc2_1", "property": "self-trapping of a carrier as a small polaron", "of": {"carrier": "hole"}, "method": {"name": "r²SCAN+rVV10 supercell at one k-point, searched from several distortions in PBEsol, with the carrier's self-interaction avoided by taking its energy from an orbital of the distorted, neutral cell and its forces from a run with a twentieth of it, and corrected for the cell's size", "program": "VASP 6.6.1, with our DFT code for the permittivities, and pydefect 0.10.1 for the correction", "known_error": "In 34 cases in oxides and halides, of which only three were free holes, it agreed with measurement on whether a carrier traps itself."}, "notes": ["A starting distortion around a single atom was calculated for Te, and for no other element.", "The values leave out spin–orbit coupling.", "The remaining notes are on the crystal's structure and ground state.", "The gap in r²SCAN+rVV10 is typically 20 to 30% too narrow, by our tests.", "With spin–orbit coupling a gap in r²SCAN+rVV10 is usually too narrow, so it needn't be nearer the real one than the gap without."], "caution": "Some of these results are doubtful; see the notes after them.", "structure": {"cell": {"a": 4.588, "b": 7.908, "c": 7.498}, "sites": [["Mg", "2a", 0, 0.1665, 0], ["Cd", "2b", 0.5, 0.3332, 0.4986], ["Te", "2a", 0, 0.1639, 0.6283], ["Te", "2b", 0.5, 0.3293, 0.1211]], "relaxed_in": "r²SCAN+rVV10", "starting_structure": "a calculated one from the Alexandria database"}, "values": {"trapping_energy_eV": 0.0}, "ground_state": {"method": "r²SCAN+rVV10", "program": "our DFT code", "energy_above_hull_meV_per_atom": 4, "magnetic_order": "none"}, "notes_on_the_results": {"notes": ["The supercell has 48 atoms, and its images lie 10.9 Å apart. In that cell, at one mean-value k-point, away from Γ, VASP relaxed four starting distortions with PBEsol, in which none bound the hole, and then the likeliest that hadn't stayed localised with r²SCAN+rVV10. In r²SCAN+rVV10, at that k-point, the undistorted cell's highest filled orbital is 89% on Te and 8% on Cd, counting only what lies within spheres about the atoms.", "No self-trapped hole was found. Held on a single Te (one with 2 Cd and 2 Mg neighbours), it costs 0.32 eV more than a free hole at the valence-band top, and is on the verge of spreading out. So the trapping energy is given as 0. A large polaron, wider than the cell, isn't ruled out.", "Another form of this crystal is 1 meV per atom lower, so this one may be unstable to a distortion that this supercell can't hold."]}, "run_times": {"this_property": ["Our DFT code, r²SCAN single point, 2 runs (8 atoms): 8 s (45 k-points) and 16 s (144 k-points) on 4 vCPUs (AMD EPYC).", "Our DFT code, r²SCAN single point with band energies, 2 runs (8 atoms, 45 k-points): 9 s (bands at 4 k-points) and 16 s (bands at 48 k-points) on 4 vCPUs (AMD EPYC).", "Our DFT code, r²SCAN DFPT Γ-point phonons, permittivity and Born charges with their ground state (8 atoms, 54 k-points, 128-point k-mesh for the density and further k-points of its own for the field's response): 78 s on 16 vCPUs (AMD EPYC).", "pydefect, finite-size charge corrections, 2 runs: 2 to 3 s each on 4 vCPUs."]}}